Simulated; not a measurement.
{"formula": "TiCuZn2", "space_group": "P4/mmm", "property": "a calculation that gave no result", "of": {"calculation": "magnetocrystalline anisotropy", "settings": {"functional": "r2SCAN", "self-consistent": false}}, "method": {"name": "magnetocrystalline anisotropy, for the crystal as relaxed in r²SCAN", "program": "dft"}, "notes": ["The remaining notes are on the crystal's structure and ground state.", "r²SCAN can give a metal moments that are too large, or that the real one lacks, and can choose the wrong order."], "caution": "The crystal's structure or ground state is in some doubt; see the notes after the results.", "structure": {"cell": {"a": 2.829, "c": 6.951}, "sites": [["Ti", "1a", 0, 0, 0], ["Cu", "1b", 0, 0, 0.5], ["Zn", "2h", 0.5, 0.5, 0.2771]], "relaxed_in": "r²SCAN", "starting_structure": "a calculated one from the Alexandria database"}, "ground_state": {"method": "r²SCAN", "program": "dft", "energy_above_hull_meV_per_atom": 35, "magnetic_order": "antiferromagnetic", "kind_of_order_is_decided_in_this_method": false}, "notes_on_the_results": {"notes": ["The anisotropy is not settled, since the spins' response to spin–orbit coupling could not be solved.", "The remaining notes are on the crystal's structure and ground state.", "The magnetic order is undecided, since the lowest states are too close to rank with confidence."]}, "run_times": {"this_calculation": ["r²SCAN single point with force-theorem magnetic anisotropy, stopped by an error, 2 runs (8 atoms, 507 k-points, spin-polarised): 24 to 38 s each on 16 vCPUs (AMD EPYC)."]}}